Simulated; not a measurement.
{"defect": "Si in place of C (an antisite)", "place": "3.8 Å into the 4H-SiC from interface 1, 4H-SiC(11-20) under SiO₂", "stack": "SiO₂ on 4H-SiC(11-20)", "series": ["Si on the C site of 4H-SiC in a stack of SiO₂ on 4H-SiC(11-20), by its depth at interface 1, 4H-SiC(11-20) under SiO₂"], "model": "The clean cell has 247 atoms and is 10.7 × 10.1 Å in the plane. It repeats 15 Å of 4H-SiC and 11 Å of amorphous SiO₂, with no vacuum. In the plane the 4H-SiC has r²SCAN's lattice constant (a = 3.078 Å). The film is one small, fully bonded network of about 2.2 g/cm³, which stands in for the glass. Interface 1 has seven Si–O, four C–Si and three C–O bonds to the film. Interface 2 has seven Si–O, five C–Si and two C–O bonds to the film. The cell is one of 48 networks that were annealed by switching bonds under a model of springs, with four H atoms on chosen sorts of site. The learned potential PET-MAD relaxed the lowest, and r²SCAN chose among eight for a low energy, a clean gap, a small field in the channel and a usual density. The cell was aged until 47 anneals and pushes with PET-MAD proposed nothing that r²SCAN put 0.01 eV lower. r²SCAN then relaxed its atoms and its period. A real interface has many local structures, and this is only one.", "method": "Plane-wave PAW DFT in our DFT code, with waves that fade out about a cutoff of 510 eV and end at 561, the one k-point (¼, ¼, ¼) and 0.01 eV of Gaussian smearing. The meta-GGA r²SCAN and the screened hybrid HSE06 each relaxed all the atoms, at a fixed lattice. The learned potential PET-MAD, which knows no charge, relaxed 50 starts near this site and proposed 7 forms. Rough neutral single points, and then the relaxed states' orbitals, suggested which charges could be stable with the Fermi level between about -0.3 and 3.4 eV on HSE06's scale below. No charge past ±4 was tried, nor past ±2 in a cell that differs from the clean one only by an O atom or an added H. r²SCAN relaxed the likeliest forms, and some that were built by rule, with the charge +4, +3, +2, +1 or 0. In each charge that it held, it also relaxed any new form among the lowest two that another learned potential found from those forms and 32 or more distortions. That search had two rounds, whose starts and forms are counted together, repeats included. The second had more and other distortions, and handed up to twice as many forms to r²SCAN. HSE06 relaxed the lowest of them and further starts, with the charge +3, +2, +1 or 0. Each charge's lowest state was then solved again, in every functional, with a free spin and a search for lower electronic states. A charge counts only if it stays at the defect. Its periodic images are removed by this study's own solution of Komsa and Pasquarello's model, with a Gaussian charge and a fitted dipole between layers of calculated permittivity, lined up at the far atoms. As a check, HSE06 relaxed each state again in a cell of twice the area, without that search. A layer's band edges are calculated apart, in the same functional on a k-mesh, and lined up by the potential at its inner atoms. They are the bulk material's, and lack a thin layer's confinement, though a monolayer's are those of the lone sheet. A crystal's have r²SCAN's shift from spin–orbit coupling, which nothing else has, and a glass's lie in the tails of its bands. No energy has vibrations or temperature.", "known_errors": "Against 10 measured levels of dangling bonds at Si and SiC under SiO₂, HSE06 was 0.58 eV off on average (28% of the gap). That failed our check, as it did no better between like cases than predicting no change. On Si its +1/0 levels were on average 0.31 eV too low (28%), and its 0/−1 levels 0.13 eV too high (12%). On SiC those of a C adatom over a second-layer C, which may not be the measured centre, were 2.01 eV too high (62%). On the hollow site, which was tried afterwards, its +1/0 level was 0.43 eV too low (13%), and its 0/−1 level 0.92 eV too high (28%). Against 46 measured levels of main-group defects in bulk crystals, placed in the middle of such stacks' channels, HSE06 gave a value for 43, and was 0.13 eV off on average (7% of the gap). That missed our marks, but beat predicting no change between like cases. Against 24 measured levels of transition metals placed likewise, HSE06 was 0.18 eV off on average (13% of the gap). That passed our check. Against 9 measured levels in insulators, which are less surely assigned, HSE06 gave a value for 7, and was 0.54 eV off on average (8% of the insulator's calculated gap), mostly too low. That missed our marks, but beat predicting no change between like cases. Against 36 measured valence offsets at insulators, HSE06 was 0.73 eV off on average (36% of their size), mostly too low. That missed our marks, but beat predicting no change between like cases. HSE06's isotropic hyperfine couplings were a median of 22% from 9 measured ones. That missed our marks, but beat predicting no change between like cases. A 4×4 k-mesh moved r²SCAN's formation energies of seven defects by up to 0.03 eV (about 1%) in a stack on Si that is 12 Å wide, and a Si vacancy's by 0.18 eV (about 5%) in one of 11 Å. The search for forms had one round unless the method says two, and it can miss a lower one, above all in a glass. After one round, a harder search put some charge over 0.1 eV lower in r²SCAN in 18 of 70 random defects, by 0.55 eV on average (19% of those formation energies) and up to 1.3. After two, a third round did so in 8 of 50 others, by 0.47 eV on average (23% of those formation energies) and up to 1.0. A state with fewer than two unpaired electrons had our DFT code's light search for lower electronic states, and its standard one lowered none of 180 such states. In 139 defects, VASP's r²SCAN levels on the same structures differed by 0.02 eV on average (0.8% of the first layer's HSE06 gap).", "notes": ["At a level outside the gap of 4H-SiC, one of the two charges would in time give its carrier to those bands. It stays at the defect here, since this thin cell's gap is wider or its own atoms hold it."], "conventions": "Edges, levels and orbitals count from each functional's own valence edge of 4H-SiC, where that layer comes nearest to the defect. A formation energy has the Fermi level there, and exchanges atoms with Si and graphite. A solid element has its r²SCAN structure, a dense k-mesh, and no spin unless it's Cr, Mn, Fe, Co or Ni. Atoms keep their numbers in the clean stack. The near atoms' places count from the defect's centre, with z across the layers. Each is at its periodic image nearest that, so a bond may cross the cell's edge. An IAO charge is an atom's charge in our DFT code's intrinsic atomic orbitals. A distortion includes any shift of whole layers against each other, which so small a cell can exaggerate.", "the_site_in_the_clean_stack_in_HSE06": {"atoms": [{"atom": "C114", "bonds_angstrom": ["Si 1.876", "Si 1.878", "Si 1.883", "Si 1.894"], "bond_angles_degrees": [109.0, 109.3, 109.4, 109.5, 109.8, 109.9], "iao_charge": -1.07}]}, "band_edges_eV": {"HSE06": {"4H-SiC": {"valence": 0.0, "conduction": 3.13}, "amorphous SiO₂": {"valence": -2.39, "conduction": 5.08}}, "HISS": {"4H-SiC": {"valence": 0.0, "conduction": 3.67}, "amorphous SiO₂": {"valence": -2.72, "conduction": 5.83}}, "TASK": {"4H-SiC": {"valence": 0.0, "conduction": 2.96}, "amorphous SiO₂": {"valence": -2.21, "conduction": 6.28}}, "r²SCAN": {"4H-SiC": {"valence": 0.0, "conduction": 2.6}, "amorphous SiO₂": {"valence": -1.99, "conduction": 4.37}}, "G₀W₀ from HSE06, in the bulk crystal, on HSE06's scale, with no like correction to the defect's levels": {"known_error": "G₀W₀'s edges aren't shown to be better than the hybrids'. It has no vertex terms or vibrations, its gap of Si is 1.41 eV, or 26% over the 1.12 measured at room temperature, and a start from r²SCAN made seven crystals' gaps 6 to 15% narrower.", "4H-SiC": {"valence": -0.68, "conduction": 3.01}}}, "lowest held charges as the Fermi level rises through the gap of 4H-SiC": {"HSE06": ["+1", "0"], "HISS": ["+1", "0"], "TASK": ["+1", "0"], "r²SCAN": ["+1", "0"]}, "charge_transition_levels": [{"charges": "+2/+1", "eV": {"HSE06": -0.17, "HISS": -0.09, "TASK": -0.33, "r²SCAN": -0.27}, "against 4H-SiC": {"under the valence edge": ["HSE06", "HISS", "TASK", "r²SCAN"]}, "in_HSE06": {"both_charges_can_be_the_lowest": true, "mass_weighted_distortion_angstrom_root_u": 1.1, "from the edges of 4H-SiC, eV": {"over_valence": -0.17, "under_conduction": 3.31}, "from the edges of amorphous SiO₂, eV": {"over_valence": 2.22, "under_conduction": 5.25}, "at the fixed atoms of charge +2": {"vertical_level_eV": 0.17, "relaxation_energy_eV": 0.34}, "eV in a cell of twice the area": -0.2}}, {"charges": "+1/0", "eV": {"HSE06": 0.29, "HISS": 0.45, "TASK": 0.06, "r²SCAN": 0.05}, "against 4H-SiC": {"in the gap": ["HSE06", "HISS", "TASK", "r²SCAN"]}, "in_HSE06": {"both_charges_can_be_the_lowest": true, "mass_weighted_distortion_angstrom_root_u": 1.1, "from the edges of 4H-SiC, eV": {"over_valence": 0.29, "under_conduction": 2.85}, "from the edges of amorphous SiO₂, eV": {"over_valence": 2.68, "under_conduction": 4.79}, "at the fixed atoms of charge +1": {"vertical_level_eV": 0.68, "relaxation_energy_eV": 0.39}, "at the fixed atoms of charge 0": {"vertical_level_eV": -0.01, "relaxation_energy_eV": 0.3}, "eV in a cell of twice the area": 0.27}}], "U = E(q+1) + E(q−1) − 2E(q), in eV, by q": {"+1": {"HSE06": 0.46, "HISS": 0.54, "TASK": 0.39, "r²SCAN": 0.33}}, "charge_states": [{"charge": "+2", "formation_energy_eV": {"HSE06": 4.16, "HISS": 4.04, "r²SCAN": 4.62}, "in_HSE06": {"net_spin_moment_mu_B": 2, "atoms": [{"atom": "Si248", "bonds_angstrom": {"Si113": 2.174, "Si121": 2.228, "Si101": 2.233, "Si133": 2.242}, "bond_angles_degrees": [107.1, 107.2, 109.7, 110.2, 111.0, 111.5], "iao_charge": 0.01}], "new_bonds_angstrom": {"Si101–Si248": 2.23, "Si113–Si248": 2.17, "Si121–Si248": 2.23, "Si133–Si248": 2.24}, "largest_move_of_a_host_atom_angstrom": {"within 5 Å": 0.37, "beyond": 0.08}, "hirshfeld_spins": {"Si248": 0.44, "Si133": 0.13, "Si101": 0.12, "Si121": 0.12}, "hyperfine_couplings_MHz": [{"atom": "Si248", "isotope": "Si-29", "isotropic": 0.4, "principal_values": [-25.9, -21.4, 48.6]}, {"atom": "Si101", "isotope": "Si-29", "isotropic": 10.4, "principal_values": [-8.0, 19.5, 19.6]}, {"atom": "Si133", "isotope": "Si-29", "isotropic": 9.0, "principal_values": [-10.6, 18.7, 18.8]}, {"atom": "C146", "isotope": "C-13", "isotropic": 8.1, "principal_values": [2.5, 3.4, 18.3]}], "localised_orbitals": [{"eV": -0.01, "spin": "down", "filling": 0.0, "share_on_the_near_atoms": 0.71, "largest_shares": {"Si248": 0.23, "Si121": 0.1, "C108": 0.06, "Si101": 0.06}}, {"eV": 0.03, "spin": "down", "filling": 0.0, "share_on_the_near_atoms": 0.72, "largest_shares": {"Si248": 0.23, "Si133": 0.1, "C146": 0.08, "C82": 0.07}}], "included_correction_for_periodic_images_eV": 0.25, "near_atoms_angstrom": {"Si248": [-0.01, -0.03, 0.0], "Si113": [0.01, -2.21, 0.01], "Si121": [2.08, 0.75, -0.04], "Si101": [-1.04, 0.77, -1.82], "Si133": [-0.99, 0.78, 1.84], "C140": [-2.65, 0.0, 1.56], "C82": [0.01, -0.01, -3.11], "C108": [-2.69, -0.01, -1.57], "C132": [2.77, -0.07, 1.46], "C122": [1.8, 2.57, -0.01], "C146": [0.17, 0.1, 3.13], "C100": [2.71, -0.01, -1.59], "C130": [-0.85, -2.55, 1.63], "C102": [-0.92, 2.58, -1.57], "C98": [-0.91, -2.61, -1.57], "C134": [-0.94, 2.59, 1.59], "C118": [1.83, -2.61, -0.01]}}, "change of HSE06's formation energy in a cell of twice the area, eV": 0.03, "higher_forms_without_the_electronic_search": {"HSE06": [{"eV_higher": 0.07, "net_spin_moment_mu_B": 0, "new_bonds_angstrom": {"Si101–Si248": 2.33, "Si113–Si248": 2.17, "Si121–Si248": 2.16, "Si133–Si248": 2.21}}], "r²SCAN": [{"eV_higher": 0.03, "net_spin_moment_mu_B": 0, "new_bonds_angstrom": {"Si101–Si248": 2.25, "Si113–Si248": 2.17, "Si121–Si248": 2.16, "Si133–Si248": 2.19}}]}}, {"charge": "+1", "formation_energy_eV": {"HSE06": 3.99, "HISS": 3.95, "r²SCAN": 4.34}, "in_HSE06": {"net_spin_moment_mu_B": 1, "atoms": [{"atom": "Si248", "bonds_angstrom": {"Si121": 2.166, "Si133": 2.171, "Si113": 2.171, "Si101": 2.24}, "bond_angles_degrees": [106.1, 108.6, 109.5, 109.9, 111.0, 111.6], "iao_charge": -0.12}], "new_bonds_angstrom": {"Si101–Si248": 2.24, "Si113–Si248": 2.17, "Si121–Si248": 2.17, "Si133–Si248": 2.17}, "largest_move_of_a_host_atom_angstrom": {"within 5 Å": 0.33, "beyond": 0.07}, "hirshfeld_spins": {"Si248": 0.23, "Si101": 0.14, "C82": 0.06, "C108": 0.06}, "hyperfine_couplings_MHz": [{"atom": "Si248", "isotope": "Si-29", "isotropic": -0.8, "principal_values": [-100.6, 48.6, 49.7]}, {"atom": "Si101", "isotope": "Si-29", "isotropic": -3.1, "principal_values": [-55.0, 22.5, 23.1]}, {"atom": "C82", "isotope": "C-13", "isotropic": 12.5, "principal_values": [3.9, 4.2, 29.3]}, {"atom": "C108", "isotope": "C-13", "isotropic": 12.8, "principal_values": [4.6, 4.8, 29.1]}], "localised_orbitals": [{"eV": 0.51, "spin": "down", "filling": 0.0, "share_on_the_near_atoms": 0.74, "largest_shares": {"Si248": 0.24, "Si101": 0.14, "C82": 0.06, "C108": 0.06}}], "included_correction_for_periodic_images_eV": 0.06, "near_atoms_angstrom": {"Si248": [0.01, -0.01, 0.03], "Si121": [2.04, 0.72, -0.08], "Si133": [-1.02, 0.75, 1.78], "Si113": [0.0, -2.19, 0.01], "Si101": [-1.03, 0.75, -1.8], "C108": [-2.69, -0.01, -1.56], "C82": [0.01, -0.01, -3.11], "C132": [2.77, -0.07, 1.45], "C146": [0.14, 0.11, 3.13], "C122": [1.81, 2.57, -0.02], "C130": [-0.87, -2.55, 1.63], "C102": [-0.92, 2.57, -1.56], "C140": [-2.71, 0.01, 1.6], "C98": [-0.91, -2.6, -1.57], "C118": [1.82, -2.61, -0.01], "C134": [-0.96, 2.59, 1.6], "C100": [2.75, -0.01, -1.62]}}, "change of HSE06's formation energy in a cell of twice the area, eV": 0.0, "higher_forms_without_the_electronic_search": {"r²SCAN": [{"eV_higher": 2.31, "net_spin_moment_mu_B": 1, "new_bonds_angstrom": {"Si101–Si248": 2.18, "Si113–Si248": 2.19, "Si121–Si248": 2.33, "Si133–Si159": 2.56, "Si133–Si248": 2.42, "C140–Si248": 2.03}, "broken_bonds_angstrom": {"C140–Si159": 2.89}}]}}, {"charge": "0", "formation_energy_eV": {"HSE06": 4.27, "HISS": 4.4, "r²SCAN": 4.4}, "in_HSE06": {"net_spin_moment_mu_B": 0, "atoms": [{"atom": "Si248", "bonds_angstrom": {"Si121": 2.147, "Si101": 2.148, "Si133": 2.151, "Si113": 2.165}, "bond_angles_degrees": [108.5, 108.6, 109.4, 109.5, 110.0, 110.8], "iao_charge": -0.27}], "new_bonds_angstrom": {"Si101–Si248": 2.15, "Si113–Si248": 2.17, "Si121–Si248": 2.15, "Si133–Si248": 2.15}, "largest_move_of_a_host_atom_angstrom": {"within 5 Å": 0.29, "beyond": 0.09}, "localised_orbitals": [{"eV": 0.13, "spin": "both", "filling": 1.0, "share_on_the_near_atoms": 0.65, "largest_shares": {"Si248": 0.18, "Si101": 0.1, "C82": 0.06, "C146": 0.05}}, {"eV": 0.16, "spin": "both", "filling": 1.0, "share_on_the_near_atoms": 0.66, "largest_shares": {"Si248": 0.19, "Si121": 0.09, "C100": 0.06, "C132": 0.05}}], "included_correction_for_periodic_images_eV": 0.0, "near_atoms_angstrom": {"Si248": [0.0, 0.0, 0.0], "Si121": [2.03, 0.69, -0.05], "Si101": [-1.01, 0.72, -1.76], "Si133": [-0.96, 0.72, 1.78], "Si113": [0.01, -2.17, 0.01], "C140": [-2.69, 0.01, 1.59], "C122": [1.81, 2.56, -0.02], "C130": [-0.85, -2.55, 1.63], "C82": [0.0, -0.01, -3.15], "C108": [-2.72, 0.0, -1.6], "C132": [2.8, -0.07, 1.47], "C102": [-0.93, 2.58, -1.58], "C98": [-0.91, -2.6, -1.57], "C146": [0.16, 0.1, 3.17], "C134": [-0.94, 2.58, 1.6], "C100": [2.74, -0.01, -1.61], "C118": [1.83, -2.61, -0.01]}}, "change of HSE06's formation energy in a cell of twice the area, eV": -0.02, "higher_forms_without_the_electronic_search": {"r²SCAN": [{"eV_higher": 3.09, "net_spin_moment_mu_B": 0, "new_bonds_angstrom": {"Si101–Si248": 2.17, "Si113–Si248": 2.17, "Si121–Si248": 2.29, "Si133–Si159": 2.36, "C140–Si248": 1.94}, "broken_bonds_angstrom": {"C140–Si159": 3.06}}]}}], "to_add_to_HSE06's_formation_energies_eV": {"with Si from 4H-SiC that is in equilibrium with the element C": 0.55, "with C from 4H-SiC that is in equilibrium with the element Si": -0.55}, "charges_tried_and_not_held": {"HSE06": {"+3": "the charge or a change of bonds went elsewhere in the stack"}, "r²SCAN": {"+4": "a hole lay in the stack's own filled states, wholly or in part", "+3": "a hole lay in the stack's own filled states, wholly or in part"}}, "agreement_of_the_functionals": {"formation_energies_of_one_sign": "3 of 3"}, "run_times": ["r²SCAN relaxation in our DFT code (247 atoms): 31 s on 16 vCPUs (AMD EPYC).", "search of the defect's forms with the learned potential PET-MAD, 2 runs (247 atoms): 301 to 402 s each on 16 vCPUs (AMD EPYC).", "r²SCAN single point with a search for lower states in our DFT code (247 atoms): 78 s on 16 vCPUs (AMD EPYC).", "r²SCAN rough single points on the proposed forms in our DFT code, 2 runs (247 atoms): 82 to 84 s each on 16 vCPUs (AMD EPYC 9755, Intel Xeon).", "r²SCAN relaxation in our DFT code, 21 runs (247 atoms): 10 to 29 s each on one H100.", "relaxations with a learned potential, and not DFT, 6 runs (247 atoms): 4 to 21 s each on one shared H100.", "r²SCAN single point with a search for lower states in our DFT code, 4 runs (247 atoms): 14 to 20 s each on one H100.", "HSE06 relaxation in our DFT code (247 atoms): 183 s on 16 vCPUs (AMD EPYC).", "HSE06 single point with a search for lower states in our DFT code (247 atoms): 29 s on one H200.", "HSE06 relaxation in our DFT code, 8 runs (247 to 494 atoms): 12 to 102 s each on one H100.", "HSE06 single point with a search for lower states in our DFT code, 7 runs (247 atoms): 26 to 111 s each on one H100.", "HISS single point with a search for lower states in our DFT code, 3 runs (247 atoms): 41 to 68 s each on one H100.", "HISS single point with a search for lower states in our DFT code (247 atoms): 47 s on one H200.", "TASK single point with a search for lower states in our DFT code, 3 runs (247 atoms): 10 to 17 s each on one H100.", "TASK single point with a search for lower states in our DFT code (247 atoms): 69 s on 16 vCPUs (AMD EPYC).", "HSE06 relaxation in our DFT code (494 atoms): 749 s on 32 vCPUs (AMD EPYC)."]}